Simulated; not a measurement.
{"formula": "Pd3Zn3Al", "space_group": "R-3m", "property": "Bader charges", "method": {"name": "r²SCAN, with Bader's analysis of the density", "program": "our DFT code", "known_error": "In our tests on over 100 crystals, our DFT code's and VASP's mean charges of an element differed by 0.01 e in the median, and by about 0.3 e at most, in perchlorates, where our DFT code's match a calculation with all the electrons."}, "notes": ["A Bader charge is not an oxidation state: in a salt it's usually smaller, and in an alloy it also counts how the atoms share the space.", "Our own script averages the atoms' charges, and gives any maximum of the density on a bond between two like atoms of a non-metal or metalloid to those atoms.", "Electrons between the atoms, as in an electride, count as an atom's unless the density has a maximum there."], "values": {"mean_charges_e": {"Pd": -0.95, "Zn": 0.4, "Al": 1.64}, "mean_basin_volumes_Å3": {"Pd": 19.7, "Zn": 13.2, "Al": 8.8}}, "structure": {"cell": {"a": 8.45, "c": 5.219}, "sites": [["Pd", "9d", 0.5, 0, 0.5], ["Zn", "9e", 0.5, 0, 0], ["Al", "3a", 0, 0, 0]], "relaxed_in": "r²SCAN", "starting_structure": "a calculated one from the Alexandria database"}, "ground_state": {"method": "r²SCAN", "program": "our DFT code", "energy_above_hull_meV_per_atom": 83, "magnetic_order": "none"}, "run_times": {"this_property": ["Our DFT code, r²SCAN single point with Bader charges (7 atoms, 10×10×10 k-mesh): 19 s on 4 vCPUs (AMD EPYC)."]}}